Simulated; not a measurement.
{"formula": "Cu4Au4Zn", "space_group": "I4/mmm", "property": "orbital make-up of the electronic states", "method": {"name": "r²SCAN, with Löwdin's projections of the states", "program": "our DFT code", "known_error": "In our tests on 61 crystals, our DFT code and VASP agreed within 0.05 eV on a centre and 1 point on a share nine times in ten, but another choice of orbitals often changes a share by 10 to 60% of itself, and typically moves a centre by 0.1 eV, or by 0.3 for an early metal's d and 0.7 for a metal's p."}, "notes": ["Our DFT code projects the states on free atoms' orbitals, made orthogonal by Löwdin's method, and our own script averages over energy, so counts and shares are approximate.", "A shell's centre is the mean energy of the middle 80% of its filled states, over all its element's atoms, and its marks are the means around their 10% and 90% points. Its count includes its share of the bonds, so a formally empty shell has one too.", "In our tests against measurement (in arXiv:1505.05245 and arXiv:2007.11150), r²SCAN put the d states of Zn and Cd 1.6 to 3.2 eV too high.", "Energies are from the Fermi level, and states are counted down to −12 eV, or −17 for Zn 3d. A shell may have gaps between its marks, so its centre is a mean and needn't be a level. Weight in a distant band can pull a mark far out, and the centre too.", "Densities of states are of both spins, and are converged to about 5%, except beside narrow peaks and in dips. Those at the Fermi level are averaged over about 0.1 eV, so beside a steep edge they take in its tail.", "These states are calculated without spin–orbit coupling, which would split Au 5d."], "caution": "Some of these results are doubtful; see the notes after them.", "structure": {"cell": {"a": 8.25, "c": 3.828}, "sites": [["Cu", "8h", 0.3366, 0.3366, 0], ["Au", "8i", 0.316, 0, 0], ["Zn", "2a", 0, 0, 0]], "relaxed_in": "r²SCAN", "starting_structure": "a calculated one from the Alexandria database"}, "values": {"filled_shells": {"Cu 3d": {"electrons_per_atom": 9.8, "centre_eV": -2.72, "lower_mark_eV": -4.5, "upper_mark_eV": -1.9}, "Au 5d": {"electrons_per_atom": 9.8, "centre_eV": -4.91, "lower_mark_eV": -6.6, "upper_mark_eV": -2.6}, "Zn 3d": {"electrons_per_atom": 10.0, "centre_eV": -7.77, "lower_mark_eV": -8.0, "upper_mark_eV": -6.6}}, "states_at_the_fermi_level_per_eV_per_atom": 0.28, "mean_states_per_eV_per_atom_in_ranges_from_the_fermi_level": {"−1.5 to 0 eV": 0.3, "−0.3 to 0 eV": 0.28, "0 to 0.3 eV": 0.26, "0 to 1.5 eV": 0.26}, "shares_at_the_fermi_level_percent": {"Cu 3d": 16, "Au 5d": 13, "the rest": 70}, "states_at_the_fermi_level_per_eV_per_atom_of_its_element": {"Cu 3d": 0.1, "Au 5d": 0.084, "Zn 3d": 0.006}}, "ground_state": {"method": "r²SCAN", "program": "our DFT code", "energy_above_hull_meV_per_atom": 9, "magnetic_order": "none"}, "notes_on_the_results": {"notes": ["Within 1.5 eV of the Fermi level the density of states, per eV and atom and averaged over about 0.1 eV, is highest (0.42) at the lower end of that range. Within 1.5 eV of the Fermi level it is lowest (0.23) at −0.60 eV.", "The rest of the states lies in shells that aren't named, such as most elements' outer s, or in no orbital, as between the atoms. At the Fermi level it is so large that the named shells are a poor description. Most metals' empty p shells aren't projected on, so their neighbours' counts and shares take in part of that weight."]}, "run_times": {"this_property": ["Our DFT code, r²SCAN single point with density of states (9 atoms, 10×10×10 k-mesh, 19×19×19 k-mesh for the density of states): 44 s on 16 vCPUs (AMD EPYC)."]}}